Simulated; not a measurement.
{"step": "Rh(CH2CHCHCH2)(Cp)* + O* → Rh(CH2CHCHCH2)* + cyclo[CH(O)CHCHCHCH]*", "covered_by": "O*, 16 in the cell, or 10.2 a nm²", "abbreviations": {"Cp": "cyclopentadienyl, C5H5"}, "face": "Rh(111)", "about": "Part of a network of reactions for the thermal atomic layer deposition of Rh on itself. The slab was cut from the crystal at rev-vdW-DF2's lattice (a = 3.811 Å), and is 6.6 Å thick, with its lowest 50% of atoms held. In rev-vdW-DF2's tests of this slab with Cl, CO and an adatom, a finer k-mesh than the energies' moved an energy of adsorption by up to 0.01 eV (0.6%), a wider cell (where the site was the same) by 0.04 eV (2.1%), and more held layers by 0.06 eV (3.0%), where the percentages are of those energies' mean size. The clean slab has no moment in rev-vdW-DF2, but r²SCAN+rVV10 has a magnetic state that is 3 meV an atom lower, which isn't used.", "method": "Plane-wave PAW DFT in our DFT code. rev-vdW-DF2 made the structures and vibrations, from starts that learned potentials proposed, and r²SCAN+rVV10, optB88-vdW and RPBE are single points on those structures. optB88-vdW is close kin to rev-vdW-DF2, so their agreement shows little. RPBE has no dispersion, so it binds large fragments too weakly, to the slab and to each other. A star marks what is adsorbed. Energies are electronic, with no zero-point energy unless they say so. PET-MAD ran with D3 dispersion. The slab is Rh100, with its lowest 50 atoms held, in a cell of 1.57 nm² by 27.5 Å, with a dipole correction. Its k-mesh is 2×2 shifted for structures and 3×3 for energies, which are extrapolated from a Gaussian smearing of 0.2 eV. Each energy had a search for lower electronic states. rev-vdW-DF2's also tested for a magnet, and the other methods have spin only where it found one. In a bond or a structure the slab's atoms are marked (s) and the layer's (l), and z is from the slab's highest atom under the layer alone. Atoms count as bonded within 1.22 times the sum of their covalent radii plus 0.1 Å, and hollows of different stacking aren't told apart. Wavenumbers are with the slab held still, so by the reduced mass the stretch of a bond to one of its atoms is too low, by up to about half where that atom is much the lighter. The layer is held still too, so the stretch of a heavy atom's bond to one of its light atoms can be several times too low. The layer's copies are spectators, and whatever the equation names is added to them. Every structure has that same count, which stay whole on the slab but are arranged anew, and its energy is taken against the layer alone, as its own search arranged it, which needn't be the lowest way. What is added can squeeze the spectators into the rest of a small cell, which can cost more than on a wide face at this coverage. Only a metal atom that is added, bare or in a complex, may bond to spectators, and not if one of its ligands is their like. Any other bond to one counts as another species, and so as another step. Whether such a layer would form, or last at a process's temperature, isn't tested here. Each reactant and product is at its lowest found, in a cell of its own with the whole layer. But Rh(CH2CHCHCH2)(Cp)* was sought by landing the free molecule, so a lower form may lie behind a barrier. A path may pass through such a form, and the values still count from the given one.", "the_layer_alone_in_rev-vdW-DF2": {"copies_by_their_bonds": {"O to 3 Rh": 16}}, "search": "The learned potential PET-MAD began 64 scans, tried tops in 96 further arrangements of the spectators, and refined the lowest. DFT tried 3 of its lowest paths, and a lower one may exist. Moves between sites, of the spectators too, are taken to be faster than the step.", "known_errors": ["Against 15 barriers of small molecules on Ru, Rh, Ir and NiAl, derived from measurements (three are those of functionals that match molecular beams, one of them RPBE), the mean absolute error was 0.41 eV (46% of the mean size) in rev-vdW-DF2, 0.50 (55%) in r²SCAN+rVV10, 0.35 (39%) in optB88-vdW and 0.16 (18%) in RPBE. On average rev-vdW-DF2 put the 7 from the gas 0.56 eV (77%) too low, the 5 splittings on the surface 0.29 eV (31%) too low and the 3 recombinations 0.28 eV (22%) too high. In rev-vdW-DF2, 29 differences between them of over 0.2 eV (0.87 on average) were 58% off, and 86% had the right sign. So rev-vdW-DF2 missed our pass mark (0.2 eV and 25%, with differences under 50% off and 85% right in sign). RPBE met it. Trends between faces are barely tested. No measured case had a halogen, a precursor or a large ligand, or was on Mo or a silicide.", "In all 26 whole reactions that were checked against tabulated enthalpies (of metal halides, carbonyls and RuO₄), all four methods put the way from the gaseous precursor to the film too far uphill, by a mean 1.6 to 1.9 eV a molecule (47% to 57% of the mean size). Their spread doesn't show this error, and how it's shared among the steps is unknown.", "That check is of clean faces. Among spectators only two values were checked, water's binding among O on Ru and CO's barrier to burning among O on Rh (with 0.44 of a layer, against the measured 0.5), and the mean absolute error was 0.18 eV (20% of the mean size) in rev-vdW-DF2, 0.33 (37%) in r²SCAN+rVV10, 0.18 (21%) in optB88-vdW and 0.27 (30%) in RPBE. These are too few for a pass.", "A lower arrangement may exist. A fragment that is no step's reactant has seldom had such a start.", "Of 161 random states and tops on covered faces, a search twice as long from another seed found one lower by over 0.1 eV for 29 (18%), by 1.12 eV at most, and only a higher one for 25. It found one for 1 of the 2 that had none.", "In 14 random cases with no spin in the narrower cells, VASP's r²SCAN+rVV10 gave the saddles' heights over their two ends within 0.008 eV of this program's on average (1.0% of their mean size), and 0.04 eV at worst."], "outcome": "The top is a saddle that was converged on DFT's forces, with a negative curvature along its mode. DFT relaxations from its two sides gave the structures before and after it. Those could stop at 0.05 eV/Å, so either may be a shelf and no true minimum. It's the highest point of a path of several stages, not all of which DFT followed.", "top_above_the_reactants_eV": {"covered": {"rev-vdW-DF2": 1.81, "r²SCAN+rVV10": 1.86, "optB88-vdW": 1.82, "RPBE": 1.95, "range": "0.14 eV, 8% of their mean size (0.05 eV without RPBE)"}}, "rates": {"about": "By transition-state theory, at kT/h over the highest in free energy of the top and the two sides, with no tunnelling, diffusion or count of equivalent paths. Where two fragments meet, a constant is per site, and is to be multiplied by both coverages. The adsorbate's atoms vibrate harmonically on a rigid slab, with imaginary modes and those under 50 cm⁻¹ raised to that, which understates the entropy of what is loosely bound. They leave out the layer's own vibrations and the entropy of its arrangements. The products apart have no energy here, so no rise to them is counted.", "°C": [200, 300, 400], "forward": {"rev-vdW-DF2_zero_point_change_to_the_top_eV": -0.06, "rev-vdW-DF2_prefactor_over_the_top_at_300_°C_per_s": "1.5e+13", "log10_rate_constant_per_s": {"rev-vdW-DF2": [-5.6, -2.3, 0.1], "r²SCAN+rVV10": [-6.1, -2.7, -0.3], "optB88-vdW": [-5.7, -2.3, 0.0], "RPBE": [-7.1, -3.5, -1.0], "range": [1.5, 1.2, 1.1], "range_without_RPBE": [0.5, 0.4, 0.4]}}}, "in_rev-vdW-DF2": {"apart": {"Rh(CH2CHCHCH2)(Cp)*": "Rh to 3 Rh; C to 1 Rh (×5); Rh to a spectator's O", "O*": "O to 3 Rh"}, "along_the_path": {"before": {"eV_against_the_top_on_the_structures_mesh": -0.3, "parting_Rh1–C14_Å": 2.43, "forming_C20–O22_Å": 2.41, "bonded": "Rh to 3 Rh; C to 1 Rh (×3); O to 3 Rh"}, "top": {"eV_against_the_top_on_the_structures_mesh": 0.0, "parting_Rh1–C14_Å": 2.36, "forming_C20–O22_Å": 1.92, "bonded": "Rh to 3 Rh; C to 1 Rh (×4); O to 3 Rh"}, "after": {"eV_against_the_top_on_the_structures_mesh": -0.52, "parting_Rh1–C14_Å": 2.35, "forming_C20–O22_Å": 1.44, "bonded": "Rh to 3 Rh; C to 1 Rh (×4); O to 2 Rh"}}, "at_the_top": {"bonds_to_the_slab_Å": {"Rh1–Rh(s)": [2.7, 2.71, 2.74], "C12–Rh(s)": [2.21], "C14–Rh(s)": [2.1], "C16–Rh(s)": [2.18], "C18–Rh(s)": [2.41], "O22–Rh(s)": [1.98, 2.02, 2.05]}, "own_bonds_Å": {"Rh1–C2": 2.15, "Rh1–C5": 2.15, "C2–C5": 1.43, "Rh1–C7": 2.15, "C5–C7": 1.43, "Rh1–C9": 2.15, "C7–C9": 1.42, "Rh1–C14": 2.36, "C12–C14": 1.49, "Rh1–H15": 1.74, "C14–H15": 1.18, "C14–C16": 1.49, "C16–C18": 1.43, "C12–C20": 1.46, "C18–C20": 1.44}, "bader_charge_e": -0.04, "bader_charges_e": {"Rh1": 0.39, "C2": -0.09, "C5": -0.05, "C7": -0.05, "C9": -0.09, "C12": -0.08, "C14": -0.16, "C16": -0.08, "C18": -0.07, "C20": 0.11, "O22": -0.74}, "work_function_eV": {"the_layer_alone": 6.56, "with_it": 4.96}, "wavenumbers_cm-1": "385i 63 67 93 118 120 124 131 184 217 257 299 337 359 366 383 416 424 468 473 561 579 616 740 751 756 764 783 829 857 887 896 920 924 931 962 964 980 983 1018 1040 1047 1051 1125 1164 1204 1240 1255 1335 1348 1364 1421 1447 1459 1461 2057 3021 3024 3073 3081 3084 3094 3102 3110 3113 3125", "to_the_nearest_spectators_Å": ["H8–O(l) 2.25", "H6–O(l) 2.31", "O22–O(l) 2.54"], "structure_Å": "Rh1 0.00 0.00 2.06; C2 0.47 1.35 3.67; H3 1.11 2.20 3.40; H4 0.83 0.74 4.50; C5 -0.92 1.44 3.37; H6 -1.35 2.35 2.95; C7 -1.70 0.24 3.36; H8 -2.70 0.27 2.92; C9 -1.06 -1.00 3.65; H10 -1.57 -1.92 3.37; H11 -0.36 -1.08 4.49; C12 3.35 -0.76 2.01; H13 3.52 0.24 2.41; C14 1.97 -1.28 1.83; H15 1.31 -0.93 2.74; C16 2.09 -2.76 1.90; H17 1.24 -3.40 2.16; C18 3.44 -3.10 2.20; H19 3.78 -4.09 2.52; C20 4.18 -1.89 2.43; H21 5.00 -1.82 3.15; O22 5.43 -1.70 0.99; Rh(s) 1.40 -0.84 -0.15; Rh(s) 0.09 1.42 -0.24; Rh(s) -1.19 -0.81 -0.24; Rh(s) 4.01 -0.76 -0.10; Rh(s) 2.80 -3.16 -0.12; Rh(s) 5.45 -3.20 -0.30; Rh(s) 6.86 -0.87 -0.23; O(l) -3.90 0.63 1.06; O(l) -2.56 2.95 1.07; O(l) 6.79 -3.85 1.02"}}, "notes": ["Some of the clean face's values are from a cell of another width.", "The clean face's top is no saddle."], "doubts": ["Some of these results are doubtful; see the notes after them."], "notes_on_the_results": {"doubts": ["Rh(CH2CHCHCH2)(Cp)* has a ring that lies on the surface, and holds its Rh by only one carbon, so it's well on the way to splitting.", "Rh(CH2CHCHCH2)(Cp)* on the clean face has a ring that lies on the slab, and holds its Rh by only one carbon, so it's well on the way to splitting.", "In rev-vdW-DF2 2 of 5 starts of Rh(CH2CHCHCH2)(Cp)* on the clean face didn't stay as they were. The lowest of those became Rh(CH2CHCHCH2)* + (Cp)*, 0.44 eV below the given state, which may be short-lived.", "Past the top the new bond has formed, but the products are still joined. DFT didn't follow the rest of the way, so the barrier may be too low."]}, "run_times": ["a search for a fragment's layers with the learned potential PET-MAD (133 atoms): 1,316 s on 16 vCPUs (AMD EPYC).", "anneals by molecular dynamics, and relaxations with a learned potential, and not DFT (116 atoms): 147 s on one shared H100.", "relaxations with a learned potential, and not DFT (116 atoms): 1 s on one shared H100.", "rev-vdW-DF2 relaxation of a slab in our DFT code, 4 runs (116 atoms): 80 to 96 s each on 16 vCPUs (AMD EPYC).", "rev-vdW-DF2 single point on a slab in our DFT code, with a search for lower electronic states, 4 runs (116 to 138 atoms): 58 to 1,786 s each on 16 vCPUs (AMD EPYC, Intel Xeon).", "a search for a fragment's poses with the learned potential PET-MAD (121 atoms): 1,165 s on 16 vCPUs (AMD EPYC).", "a search for a step's saddles with the learned potential PET-MAD, 2 runs (122 to 138 atoms): 5,863 to 11,930 s each on 16 vCPUs (AMD EPYC, Intel Xeon).", "a search for a fragment's poses among spectators with the learned potential PET-MAD (137 atoms): 1,156 s on 16 vCPUs (AMD EPYC).", "rev-vdW-DF2 search for a saddle and its ends in our DFT code, with the learned potential PET-MAD choosing the steps (138 atoms): 1,910 s on 16 vCPUs (AMD EPYC).", "r²SCAN+rVV10 single point on a slab in our DFT code, with a search for lower electronic states, 2 runs (116 to 138 atoms): 560 to 651 s each on 16 vCPUs (AMD EPYC).", "optB88-vdW single point on a slab in our DFT code, with a search for lower electronic states, 2 runs (116 to 138 atoms): 154 to 367 s each on 16 vCPUs (AMD EPYC, Intel Xeon).", "RPBE single point on a slab in our DFT code, with a search for lower electronic states, 2 runs (116 to 138 atoms): 140 to 360 s each on 16 vCPUs (AMD EPYC, Intel Xeon).", "rev-vdW-DF2 force constants of an adsorbate by finite differences in our DFT code, 4 runs (138 atoms): 2,302 to 3,038 s each on 16 vCPUs (AMD EPYC, Intel Xeon)."]}